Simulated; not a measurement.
{"series": "Ions by the loss of NH2 from Hf(NH2)(NMe2)ₙ, in the gas", "what_changes": "the number of NMe2 ligands, n", "about": "These values are gathered from the members' own records, and the series may have further members that aren't given here. A pair of members is compared in the methods that have both. The methods disagree on it if two put it in opposite orders, each by more than any stated margin, and it's otherwise too close to tell if one is within that margin. Signs are counted likewise. A percentage is null where the mean size is within the margin. Agreement between methods doesn't show that they're right.", "quantities": [{"quantity": "the threshold at 0 K of dissociative attachment, with the electron on what is lost, in eV", "methods_and_checks": ["A threshold is the least energy that an electron has to bring for the parts at rest, with no barrier or resonance calculated, and a negative one means that the step gives out energy. Single points in PySCF, in a triple-zeta basis with diffuse functions (quadruple zeta for CCSD(T)), on ωB97X-D3(BJ) structures, with a shared spin–orbit shift and, unless the value is vertical, zero-point energy. A member may never have been made. Each ion has the lowest form that any start reached. Other isomers weren't searched for, and may lie lower. Thresholds of attachment aren't checked against measurements."], "members": [{"member": "e⁻ + Hf(NH2) → Hf + NH2⁻", "note": "One determinant may give only part of the spin–orbit lowering of the free Hf, so thresholds that produce it may be too high.", "ωB97M-V": 3.73, "PBE0-D3(BJ)": 3.83, "r²SCAN-D4": 3.82, "B2GP-PLYP-D3(BJ)": 3.78, "CCSD(T)": 3.73}, {"member": "e⁻ + Hf(NH2)(NMe2) → Hf(NMe2) + NH2⁻", "ωB97M-V": 3.74, "PBE0-D3(BJ)": 3.79, "r²SCAN-D4": 3.64, "B2GP-PLYP-D3(BJ)": 3.82, "CCSD(T)": 3.75}, {"member": "e⁻ + Hf(NH2)(NMe2)2 → Hf(NMe2)2 + NH2⁻", "ωB97M-V": 3.54, "PBE0-D3(BJ)": 3.79, "r²SCAN-D4": 3.99, "B2GP-PLYP-D3(BJ)": 3.62}, {"member": "e⁻ + Hf(NH2)(NMe2)3 → Hf(NMe2)3 + NH2⁻", "ωB97M-V": 4.01, "PBE0-D3(BJ)": 3.93, "r²SCAN-D4": 3.87, "B2GP-PLYP-D3(BJ)": 3.98}], "agreement": {"margin": 0.05, "all methods": {"on_each_member's_sign": {"agree": 4, "disagree": 0}, "on_each_pair's_order": {"agree": 1, "disagree": 3, "too_close_to_tell": 2}}, "PBE0-D3(BJ) against ωB97M-V": {"on_each_member's_sign": {"agree": 4, "disagree": 0}, "on_each_pair's_order": {"agree": 3, "disagree": 0, "too_close_to_tell": 3}, "mean_difference": 0.08, "mean_absolute_difference_as_percent_of_the_mean_size": 3.2, "mean_absolute_difference_in_changes_between_members_as_percent_of_their_mean_size": 73.2}, "r²SCAN-D4 against ωB97M-V": {"on_each_member's_sign": {"agree": 4, "disagree": 0}, "on_each_pair's_order": {"agree": 1, "disagree": 3, "too_close_to_tell": 2}, "mean_difference": 0.075, "mean_absolute_difference_as_percent_of_the_mean_size": 5.2, "mean_absolute_difference_in_changes_between_members_as_percent_of_their_mean_size": 138.0}, "B2GP-PLYP-D3(BJ) against ωB97M-V": {"on_each_member's_sign": {"agree": 4, "disagree": 0}, "on_each_pair's_order": {"agree": 5, "disagree": 0, "too_close_to_tell": 1}, "mean_difference": 0.045, "mean_absolute_difference_as_percent_of_the_mean_size": 1.6, "mean_absolute_difference_in_changes_between_members_as_percent_of_their_mean_size": 25.4}, "CCSD(T) against ωB97M-V": {"on_each_member's_sign": {"agree": 2, "disagree": 0}, "on_each_pair's_order": {"agree": 0, "disagree": 0, "too_close_to_tell": 1}, "mean_difference": 0.005, "mean_absolute_difference_as_percent_of_the_mean_size": 0.1, "mean_absolute_difference_in_changes_between_members_as_percent_of_their_mean_size": null}}}, {"quantity": "the threshold at 0 K of dissociative ionisation, in eV", "methods_and_checks": ["A threshold is the least energy that an electron has to bring for the parts at rest, with no barrier or resonance calculated, and a negative one means that the step gives out energy. Single points in PySCF, in a triple-zeta basis with diffuse functions (quadruple zeta for CCSD(T)), on ωB97X-D3(BJ) structures, with a shared spin–orbit shift and, unless the value is vertical, zero-point energy. A member may never have been made. Each ion has the lowest form that any start reached. Other isomers weren't searched for, and may lie lower. The check that follows covers only the members that are marked as within it. On 16 measured thresholds of dissociative ionisation (of halomethanes, three hydrides and three carbonyls), ωB97M-V is off by a mean of 0.25 eV (2.1%), which passes the limit of 3% that was set beforehand, as do its trends."], "members": [{"member": "e⁻ + Hf(NH2) → Hf⁺ + NH2 + 2 e⁻", "note": "In ωB97M-V, Hf⁺ is a mixture of spins (⟨S²⟩ is 0.91, against 0.75 for a pure doublet), and no energy is corrected for that. One determinant may give only part of the spin–orbit lowering of the free Hf⁺, so thresholds that produce it may be too high.", "ωB97M-V": 10.86, "PBE0-D3(BJ)": 10.94, "r²SCAN-D4": 10.89, "B2GP-PLYP-D3(BJ)": 10.92, "CCSD(T)": 10.88}, {"member": "e⁻ + Hf(NH2)(NMe2) → Hf(NMe2)⁺ + NH2 + 2 e⁻", "note": "In the reference determinant of CCSD(T), Hf(NMe2)⁺ is a mixture of spins (⟨S²⟩ is 0.42, against 0.00 for a pure singlet), which makes CCSD(T) less sure.", "ωB97M-V": 10.31, "PBE0-D3(BJ)": 10.23, "r²SCAN-D4": 10.05, "B2GP-PLYP-D3(BJ)": 10.26, "CCSD(T)": 10.4}, {"member": "e⁻ + Hf(NH2)(NMe2)2 → Hf(NMe2)2⁺ + NH2 + 2 e⁻", "ωB97M-V": 10.08, "PBE0-D3(BJ)": 9.94, "r²SCAN-D4": 9.96, "B2GP-PLYP-D3(BJ)": 9.98}, {"member": "e⁻ + Hf(NH2)(NMe2)3 → Hf(NMe2)3⁺ + NH2 + 2 e⁻", "ωB97M-V": 9.92, "PBE0-D3(BJ)": 9.71, "r²SCAN-D4": 9.65, "B2GP-PLYP-D3(BJ)": 9.8}], "agreement": {"margin": 0.05, "all methods": {"on_each_member's_sign": {"agree": 4, "disagree": 0}, "on_each_pair's_order": {"agree": 6, "disagree": 0}}, "PBE0-D3(BJ) against ωB97M-V": {"on_each_member's_sign": {"agree": 4, "disagree": 0}, "on_each_pair's_order": {"agree": 6, "disagree": 0}, "mean_difference": -0.0875, "mean_absolute_difference_as_percent_of_the_mean_size": 1.2, "mean_absolute_difference_in_changes_between_members_as_percent_of_their_mean_size": 30.5}, "r²SCAN-D4 against ωB97M-V": {"on_each_member's_sign": {"agree": 4, "disagree": 0}, "on_each_pair's_order": {"agree": 6, "disagree": 0}, "mean_difference": -0.155, "mean_absolute_difference_as_percent_of_the_mean_size": 1.7, "mean_absolute_difference_in_changes_between_members_as_percent_of_their_mean_size": 34.1}, "B2GP-PLYP-D3(BJ) against ωB97M-V": {"on_each_member's_sign": {"agree": 4, "disagree": 0}, "on_each_pair's_order": {"agree": 6, "disagree": 0}, "mean_difference": -0.0525, "mean_absolute_difference_as_percent_of_the_mean_size": 0.8, "mean_absolute_difference_in_changes_between_members_as_percent_of_their_mean_size": 19.3}, "CCSD(T) against ωB97M-V": {"on_each_member's_sign": {"agree": 2, "disagree": 0}, "on_each_pair's_order": {"agree": 1, "disagree": 0}, "mean_difference": 0.055, "mean_absolute_difference_as_percent_of_the_mean_size": 0.5, "mean_absolute_difference_in_changes_between_members_as_percent_of_their_mean_size": 12.7}}}, {"quantity": "the threshold at 0 K of dissociative attachment, with the electron on what remains, in eV", "methods_and_checks": ["A threshold is the least energy that an electron has to bring for the parts at rest, with no barrier or resonance calculated, and a negative one means that the step gives out energy. Single points in PySCF, in a triple-zeta basis with diffuse functions (quadruple zeta for CCSD(T)), on ωB97X-D3(BJ) structures, with a shared spin–orbit shift and, unless the value is vertical, zero-point energy. A member may never have been made. Each ion has the lowest form that any start reached. Other isomers weren't searched for, and may lie lower. Thresholds of attachment aren't checked against measurements."], "members": [{"member": "e⁻ + Hf(NH2)(NMe2)2 → Hf(NMe2)2⁻ + NH2", "ωB97M-V": 4.3, "PBE0-D3(BJ)": 4.24, "r²SCAN-D4": 4.27, "B2GP-PLYP-D3(BJ)": 4.32}, {"member": "e⁻ + Hf(NH2)(NMe2)3 → Hf(NMe2)3⁻ + NH2", "ωB97M-V": 4.57, "PBE0-D3(BJ)": 4.37, "r²SCAN-D4": 4.32, "B2GP-PLYP-D3(BJ)": 4.42}], "agreement": {"margin": 0.05, "all methods": {"on_each_member's_sign": {"agree": 2, "disagree": 0}, "on_each_pair's_order": {"agree": 0, "disagree": 0, "too_close_to_tell": 1}}, "PBE0-D3(BJ) against ωB97M-V": {"on_each_member's_sign": {"agree": 2, "disagree": 0}, "on_each_pair's_order": {"agree": 1, "disagree": 0}, "mean_difference": -0.13, "mean_absolute_difference_as_percent_of_the_mean_size": 2.9, "mean_absolute_difference_in_changes_between_members_as_percent_of_their_mean_size": 51.9}, "r²SCAN-D4 against ωB97M-V": {"on_each_member's_sign": {"agree": 2, "disagree": 0}, "on_each_pair's_order": {"agree": 0, "disagree": 0, "too_close_to_tell": 1}, "mean_difference": -0.14, "mean_absolute_difference_as_percent_of_the_mean_size": 3.2, "mean_absolute_difference_in_changes_between_members_as_percent_of_their_mean_size": 81.5}, "B2GP-PLYP-D3(BJ) against ωB97M-V": {"on_each_member's_sign": {"agree": 2, "disagree": 0}, "on_each_pair's_order": {"agree": 1, "disagree": 0}, "mean_difference": -0.065, "mean_absolute_difference_as_percent_of_the_mean_size": 1.9, "mean_absolute_difference_in_changes_between_members_as_percent_of_their_mean_size": 63.0}}}]}